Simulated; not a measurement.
{"formula": "Fe2As", "space_group": "P4/nmm", "property": "electric field gradients and quadrupole couplings", "method": {"name": "r²SCAN", "program": "dft", "known_error": "In our tests on 74 crystals, none a known magnet or with a U, 83 quadrupole couplings lay typically 10% from the measured ones, but small ones can be far off, and in four salts with nearly degenerate d orbitals Fe's Mössbauer splittings were mostly 1.6 to 3 times too large."}, "notes": ["The gradients are for atoms at rest. Vzz is the tensor's principal value of largest size. A coupling is the size of eQVzz/h, for the isotope's tabulated quadrupole moment Q (Stone, IAEA, INDC(NDS)-0833, 2021). A site's number counts its element's sites in the structure's order.", "The gradients are those of the magnetic state, whose order, uneven filling of the orbitals or slight distortion can give a site a gradient or an asymmetry that the structure's symmetry forbids. Where it makes a site's atoms differ, the largest is given. An NQR line leaves out the hyperfine field of that order, which would split it.", "The remaining notes are on the crystal's structure and ground state.", "r²SCAN puts the magnetic metals Cr, Fe and Co too low in energy beside many of their compounds, so one that has been made can seem unstable, most of all where that element is among its competing phases.", "r²SCAN can give a metal moments that are too large, or that the real one lacks, and can choose the wrong order."], "caution": "Some of these results are doubtful; see the notes after them.", "structure": {"origin_choice": 2, "cell": {"a": 3.83, "c": 5.72}, "sites": [["Fe", "2a", 0.75, 0.25, 0], ["Fe", "2c", 0.25, 0.25, 0.2793], ["As", "2c", 0.25, 0.25, 0.7186]], "relaxed_in": "r²SCAN", "starting_structure": "a measured one from the Crystallography Open Database"}, "values": {"sites": {"Fe1": {"Vzz_1e21_V_per_m2": 1.53, "asymmetry": 0.0}, "Fe2": {"Vzz_1e21_V_per_m2": -1.25, "asymmetry": 0.0}, "As": {"Vzz_1e21_V_per_m2": -7.52, "asymmetry": 0.0, "Vzz_axis": "along c (towards a neighbouring Fe)", "isotope": "75As", "quadrupole_coupling_size_MHz": 56.5, "highest_NQR_line_MHz": 28.3}}}, "ground_state": {"method": "r²SCAN", "program": "dft", "energy_above_hull_meV_per_atom": 42, "magnetic_order": "antiferromagnetic"}, "notes_on_the_results": {"notes": ["By Löwdin's projections, As's p orbital along the axis of Vzz holds 1.41 electrons, and the two across it 1.32 each on average. These counts move charge from anions to cations, so they compare only between sites with like neighbours, and to about 0.03 electron. In our tests an imbalance of under 0.2 electron followed the gradient poorly.", "At Fe1 and Fe2, a coarser mesh of k-points may change the gradient by up to a quarter, or by 0.04 × 10²¹ V/m² where it is small.", "The remaining notes are on the crystal's structure and ground state.", "Its volume ends 7% larger than in the measured structure from which it began, which is beyond the usual error.", "Learned potentials relaxed some other structures of this formula and put them higher, and DFT didn't calculate them, so one may still be lower."]}, "run_times": {"this_property": ["r²SCAN single point with electric field gradients, 2 runs (12 atoms, spin-polarised): 16 s (486 k-points) and 21 s (1,152 k-points) on 16 vCPUs (AMD EPYC).", "r²SCAN single point (12 atoms, 486 k-points, spin-polarised): 20 s on 16 vCPUs (AMD EPYC).", "Together these used 15 vCPU-minutes."]}}